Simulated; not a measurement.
{"series": "AlN with 4 Zn on cation sites and 4 X on cation sites, in a cell of 48 formula units, as a film at -2% strain", "what_changes": "the element X", "about": "These values are gathered from the members' own records, and the series may have further members that aren't given here. A pair of members is compared in the methods that have both. The methods disagree on it if two put it in opposite orders, each by more than any stated margin, and it's otherwise too close to tell if one is within that margin. Signs are counted likewise. A percentage is null where the mean size is within the margin. Agreement between methods doesn't show that they're right.", "quantities": [{"quantity": "the wurtzite phase's gap, in eV", "methods_and_checks": ["DFT, from structures that the learned potential PET-MAD proposed. Each semilocal functional has its own relaxations, and any other method is a single point on those of r²SCAN+rVV10. A film is a bulk cell, strained from its own composition's stress-free wurtzite phase. The gap counts a defect's level. The nearest checks against measurements follow. The HSE06 gap, against AlScN, AlBN, AlYN and ZnMgO films: 12% off on 13 values (mark 10%); the changes are 39% off; 7 of 8 go the right way. This missed our marks."], "members": [{"member": "Ti", "r²SCAN+rVV10": 2.07, "r²SCAN": 2.07, "PBEsol": 1.8, "LDA": 1.78, "HSE06": 3.02}, {"member": "Zr", "r²SCAN+rVV10": 2.76, "r²SCAN": 2.78, "PBEsol": 2.39, "LDA": 2.38, "HSE06": 3.57}, {"member": "Hf", "r²SCAN+rVV10": 2.94, "r²SCAN": 2.96, "PBEsol": 2.53, "LDA": 2.52, "HSE06": 3.76}, {"member": "Si", "r²SCAN+rVV10": 4.0, "r²SCAN": 4.01, "PBEsol": 3.32, "LDA": 3.56, "HSE06": 4.86}], "agreement": {"margin": 0.03, "all methods": {"on_each_member's_sign": {"agree": 4, "disagree": 0}, "on_each_pair's_order": {"agree": 6, "disagree": 0}}, "r²SCAN against r²SCAN+rVV10": {"on_each_member's_sign": {"agree": 4, "disagree": 0}, "on_each_pair's_order": {"agree": 6, "disagree": 0}, "mean_difference": 0.0125, "mean_absolute_difference_as_percent_of_the_mean_size": 0.4, "mean_absolute_difference_in_changes_between_members_as_percent_of_their_mean_size": 1.2}, "PBEsol against r²SCAN+rVV10": {"on_each_member's_sign": {"agree": 4, "disagree": 0}, "on_each_pair's_order": {"agree": 6, "disagree": 0}, "mean_difference": -0.432, "mean_absolute_difference_as_percent_of_the_mean_size": 14.7, "mean_absolute_difference_in_changes_between_members_as_percent_of_their_mean_size": 21.3}, "LDA against r²SCAN+rVV10": {"on_each_member's_sign": {"agree": 4, "disagree": 0}, "on_each_pair's_order": {"agree": 6, "disagree": 0}, "mean_difference": -0.382, "mean_absolute_difference_as_percent_of_the_mean_size": 13.0, "mean_absolute_difference_in_changes_between_members_as_percent_of_their_mean_size": 8.2}, "HSE06 against r²SCAN+rVV10": {"on_each_member's_sign": {"agree": 4, "disagree": 0}, "on_each_pair's_order": {"agree": 6, "disagree": 0}, "mean_difference": 0.86, "mean_absolute_difference_as_percent_of_the_mean_size": 29.2, "mean_absolute_difference_in_changes_between_members_as_percent_of_their_mean_size": 7.7}}}, {"quantity": "the barrier to uniform reversal by the layered hexagonal structure, in meV per formula unit", "methods_and_checks": ["DFT, from structures that the learned potential PET-MAD proposed. Each semilocal functional has its own relaxations, and any other method is a single point on those of r²SCAN+rVV10. A film is a bulk cell, strained from its own composition's stress-free wurtzite phase. A barrier is its top over the starting state, so it leaves out the larger climb from any lower structure on the way. Barriers have no measured values. The nearest checks against measurements follow, for r²SCAN+rVV10. The steepest slope of a uniform reversal's energy against its polarisation, in stress-free cells, against alloy films' coercive fields: 4.0 times as large on 9 values (mark 50%). This missed our marks. In clamped AlScN it's 6 times. Films switch by nuclei and moving walls. That slope's relative changes, against those of coercive fields: the changes are 39% off; 12 of 14 go the right way. This met our marks."], "members": [{"member": "Ti", "r²SCAN+rVV10": 511.2, "r²SCAN": 513.4, "PBEsol": 470.7, "LDA": 483.5, "HSE06": 507.2}, {"member": "Zr", "r²SCAN+rVV10": 504.9, "r²SCAN": 504.8, "PBEsol": 466.7, "LDA": 481.2, "HSE06": 498.1}, {"member": "Hf", "r²SCAN+rVV10": 508.5, "r²SCAN": 508.8, "PBEsol": 470.6, "LDA": 485.4, "HSE06": 505.9}, {"member": "Si", "r²SCAN+rVV10": 611.3, "r²SCAN": 610.5, "PBEsol": 569.4, "LDA": 586.3, "HSE06": 608.7}], "agreement": {"margin": 2.0, "all methods": {"on_each_member's_sign": {"agree": 4, "disagree": 0}, "on_each_pair's_order": {"agree": 5, "disagree": 0, "too_close_to_tell": 1}}, "r²SCAN against r²SCAN+rVV10": {"on_each_member's_sign": {"agree": 4, "disagree": 0}, "on_each_pair's_order": {"agree": 6, "disagree": 0}, "mean_difference": 0.4, "mean_absolute_difference_as_percent_of_the_mean_size": 0.2, "mean_absolute_difference_in_changes_between_members_as_percent_of_their_mean_size": 2.9}, "PBEsol against r²SCAN+rVV10": {"on_each_member's_sign": {"agree": 4, "disagree": 0}, "on_each_pair's_order": {"agree": 5, "disagree": 0, "too_close_to_tell": 1}, "mean_difference": -39.6, "mean_absolute_difference_as_percent_of_the_mean_size": 7.4, "mean_absolute_difference_in_changes_between_members_as_percent_of_their_mean_size": 4.4}, "LDA against r²SCAN+rVV10": {"on_each_member's_sign": {"agree": 4, "disagree": 0}, "on_each_pair's_order": {"agree": 5, "disagree": 0, "too_close_to_tell": 1}, "mean_difference": -24.9, "mean_absolute_difference_as_percent_of_the_mean_size": 4.7, "mean_absolute_difference_in_changes_between_members_as_percent_of_their_mean_size": 4.7}, "HSE06 against r²SCAN+rVV10": {"on_each_member's_sign": {"agree": 4, "disagree": 0}, "on_each_pair's_order": {"agree": 5, "disagree": 0, "too_close_to_tell": 1}, "mean_difference": -4.0, "mean_absolute_difference_as_percent_of_the_mean_size": 0.7, "mean_absolute_difference_in_changes_between_members_as_percent_of_their_mean_size": 4.3}}}, {"quantity": "the barrier on the lowest free path found, in meV per formula unit", "methods_and_checks": ["DFT, from structures that the learned potential PET-MAD proposed. Each semilocal functional has its own relaxations, and any other method is a single point on those of r²SCAN+rVV10. A film is a bulk cell, strained from its own composition's stress-free wurtzite phase. A barrier is its top over the starting state, so it leaves out the larger climb from any lower structure on the way. On a free path the rows of atoms needn't reverse in step, so its barrier depends on the cell's size. The main method is r²SCAN+rVV10. The other methods have only the saddle that is highest in the main one. Barriers have no measured values. The nearest checks against measurements follow, for r²SCAN+rVV10. The steepest slope of a uniform reversal's energy against its polarisation, in stress-free cells, against alloy films' coercive fields: 4.0 times as large on 9 values (mark 50%). This missed our marks. In clamped AlScN it's 6 times. Films switch by nuclei and moving walls. That slope's relative changes, against those of coercive fields: the changes are 39% off; 12 of 14 go the right way. This met our marks."], "members": [{"member": "Ti", "r²SCAN+rVV10": 89.7, "r²SCAN": 84.9, "PBEsol": 88.5, "LDA": 92.8, "HSE06": 85.3}, {"member": "Zr", "r²SCAN+rVV10": 93.1, "r²SCAN": 88.6, "PBEsol": 90.6, "LDA": 94.6, "HSE06": 88.5}, {"member": "Hf", "r²SCAN+rVV10": 94.9, "r²SCAN": 90.2, "PBEsol": 92.7, "LDA": 97.3, "HSE06": 90.0}, {"member": "Si", "r²SCAN+rVV10": 95.1, "r²SCAN": 90.9, "PBEsol": 91.9, "LDA": 96.1, "HSE06": 90.4}], "agreement": {"margin": 2.0, "all methods": {"on_each_member's_sign": {"agree": 4, "disagree": 0}, "on_each_pair's_order": {"agree": 2, "disagree": 0, "too_close_to_tell": 4}}, "r²SCAN against r²SCAN+rVV10": {"on_each_member's_sign": {"agree": 4, "disagree": 0}, "on_each_pair's_order": {"agree": 3, "disagree": 0, "too_close_to_tell": 3}, "mean_difference": -4.55, "mean_absolute_difference_as_percent_of_the_mean_size": 4.9, "mean_absolute_difference_in_changes_between_members_as_percent_of_their_mean_size": 11.1}, "PBEsol against r²SCAN+rVV10": {"on_each_member's_sign": {"agree": 4, "disagree": 0}, "on_each_pair's_order": {"agree": 3, "disagree": 0, "too_close_to_tell": 3}, "mean_difference": -2.27, "mean_absolute_difference_as_percent_of_the_mean_size": 2.4, "mean_absolute_difference_in_changes_between_members_as_percent_of_their_mean_size": 35.0}, "LDA against r²SCAN+rVV10": {"on_each_member's_sign": {"agree": 4, "disagree": 0}, "on_each_pair's_order": {"agree": 2, "disagree": 0, "too_close_to_tell": 4}, "mean_difference": 2.0, "mean_absolute_difference_as_percent_of_the_mean_size": 2.1, "mean_absolute_difference_in_changes_between_members_as_percent_of_their_mean_size": 40.0}, "HSE06 against r²SCAN+rVV10": {"on_each_member's_sign": {"agree": 4, "disagree": 0}, "on_each_pair's_order": {"agree": 3, "disagree": 0, "too_close_to_tell": 3}, "mean_difference": -4.65, "mean_absolute_difference_as_percent_of_the_mean_size": 5.0, "mean_absolute_difference_in_changes_between_members_as_percent_of_their_mean_size": 8.9}}}, {"quantity": "the polarisation that reverses by the layered hexagonal structure, in μC/cm²", "methods_and_checks": ["DFT, from structures that the learned potential PET-MAD proposed. Each semilocal functional has its own relaxations, and any other method is a single point on those of r²SCAN+rVV10. A film is a bulk cell, strained from its own composition's stress-free wurtzite phase. The nearest checks against measurements follow, for r²SCAN+rVV10. The polarisation, against the remanent one of AlScN, AlBN, AlYN, AlGdN, GaScN and ZnMgO films: 7% off on 15 values (mark 10%); the changes are 37% off; 6 of 6 go the right way. This met our marks."], "members": [{"member": "Ti", "r²SCAN+rVV10": 140.8, "r²SCAN": 140.4, "PBEsol": 140.0, "LDA": 142.4}, {"member": "Zr", "r²SCAN+rVV10": 135.8, "r²SCAN": 135.5, "PBEsol": 135.1, "LDA": 137.2}, {"member": "Hf", "r²SCAN+rVV10": 136.5, "r²SCAN": 136.1, "PBEsol": 135.7, "LDA": 138.0}, {"member": "Si", "r²SCAN+rVV10": 146.1, "r²SCAN": 145.6, "PBEsol": 145.4, "LDA": 147.9}], "agreement": {"margin": 0.3, "all methods": {"on_each_member's_sign": {"agree": 4, "disagree": 0}, "on_each_pair's_order": {"agree": 6, "disagree": 0}}, "r²SCAN against r²SCAN+rVV10": {"on_each_member's_sign": {"agree": 4, "disagree": 0}, "on_each_pair's_order": {"agree": 6, "disagree": 0}, "mean_difference": -0.4, "mean_absolute_difference_as_percent_of_the_mean_size": 0.3, "mean_absolute_difference_in_changes_between_members_as_percent_of_their_mean_size": 1.7}, "PBEsol against r²SCAN+rVV10": {"on_each_member's_sign": {"agree": 4, "disagree": 0}, "on_each_pair's_order": {"agree": 6, "disagree": 0}, "mean_difference": -0.75, "mean_absolute_difference_as_percent_of_the_mean_size": 0.5, "mean_absolute_difference_in_changes_between_members_as_percent_of_their_mean_size": 1.1}, "LDA against r²SCAN+rVV10": {"on_each_member's_sign": {"agree": 4, "disagree": 0}, "on_each_pair's_order": {"agree": 6, "disagree": 0}, "mean_difference": 1.57, "mean_absolute_difference_as_percent_of_the_mean_size": 1.1, "mean_absolute_difference_in_changes_between_members_as_percent_of_their_mean_size": 3.7}}}]}